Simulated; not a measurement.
{"formula": "La3CoGaS7", "space_group": "P6_3", "property": "a calculation that gave no result", "of": {"calculation": "the dielectric response"}, "method": {"name": "the dielectric response, for the crystal as relaxed in r²SCAN", "program": "dft"}, "notes": ["Perturbation theory here doesn't take r²SCAN with spin. So this calculation moves atoms for the vibrations and the Born charges, and takes the electronic permittivity from HSE06, or failing that from PBEsol. It also repeats the whole in PBEsol, for comparison.", "The remaining notes are on the crystal's structure and ground state.", "r²SCAN can choose the wrong magnetic order, or give one to a crystal that really has none."], "caution": "The crystal's structure or ground state is in some doubt; see the notes after the results.", "structure": {"cell": {"a": 10.185, "c": 6.088}, "sites": [["La", "6c", 0.143, 0.3736, 0], ["Co", "2a", 0, 0, 0.2938], ["Ga", "2b", "1/3", "2/3", 0.4202], ["S", "2b", "1/3", "2/3", 0.7873], ["S", "6c", 0.0882, 0.2261, 0.553], ["S", "6c", 0.098, 0.5788, 0.2744]], "relaxed_in": "r²SCAN", "starting_structure": "a measured one from the Crystallography Open Database"}, "ground_state": {"method": "r²SCAN", "program": "dft", "energy_above_hull_meV_per_atom": 3, "magnetic_order": "antiferromagnetic", "kind_of_order_is_decided_in_this_method": false}, "notes_on_the_results": {"notes": ["It was stopped before it finished.", "The remaining notes are on the crystal's structure and ground state.", "The magnetic order is undecided, since the states that were compared may fill their orbitals differently.", "In its magnetic order, a distortion shifts atoms by up to 0.04 Å, which is averaged out in the structure that is given.", "Without a U, the gap in r²SCAN of a compound with moments on an open d shell can be several times too narrow."]}, "run_times": {"this_calculation": ["r²SCAN finite-difference Γ-point phonons with their ground state, unfinished (48 atoms, 24 k-points, spin-polarised): 5.9 h on 16 vCPUs (AMD EPYC)."]}}